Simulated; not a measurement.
{"formula": "Dy3TaO7", "space_group": "C222_1", "property": "relaxed structure and formation energy", "method": {"name": "r²SCAN", "program": "our DFT code", "known_error": "On compounds of trivalent lanthanides with 4f in the core in our tests, it missed measured volumes by 1.5% and five formation enthalpies by 0.1 eV per atom on average. Its competing phases and elements may have used one too. Put on one zero, their energies agreed within 0.13 meV per atom in nine of ten, but about one magnetic run in fifty ended in another state."}, "notes": ["A learned potential took the relaxation's first steps, and DFT finished it. No distortion of lower symmetry was looked for, except any that an order of spins or orbitals brings, so the crystal may be unstable against one.", "The values with spin–orbit coupling rest on a further run, with no atom moved. All the others leave it out. In our tests on six compounds, our DFT code and VASP differed by 0.01 eV per atom on average in the coupling's effect on the formation energy.", "The hull is built from a list of measured and predicted phases of these elements, in the same method. Most of those were relaxed by a learned potential and then loosely by DFT, which in a few left the potential's cell as it was.", "A label such as Dy1 counts that element's sites, in the structure's order.", "The formation energy is relative to hcp Dy (taken without spin, though weak 5d moments would lower that metal by about 20 meV per atom in r²SCAN with 4f frozen), bcc Ta and O₂ molecules.", "Dy is calculated as trivalent, with its 4f electrons held in the core, so their moment and levels are left out. Its PAW file is pslibrary's, regenerated with an added f projector that was set by agreement with VASP.", "Holding 4f in the core leaves false steps in formation energy from one lanthanide to the next. In our tests against measurement, and relative to La₂O₃, the sesquioxides in plain r²SCAN are bound too weakly by 0.4 eV for each Pr, 0.25 for Nd and 0.1 for Sm, and too strongly by up to 0.1 for Tb to Er and 0.2 for Tm. Gd's and Lu's, with 4f in the valence, are 0.15 and 0.2 too weak on that scale. The steps are smaller in alloys. The energy above the hull mostly cancels these steps. A frozen 4f shell overstates the lanthanides' contraction. In our r²SCAN tests against measured cells, insulators' volumes were typically 2% too large with Pr or Nd and 1 to 2% too small with Dy to Tm, against 0.5% too large with Y, La or Lu.", "The gap in r²SCAN is usually too narrow, but the 4f levels that are left out, above all Pr's and Tb's, can really lie inside a wide gap, and make the real one narrower still.", "Its values with spin–orbit coupling are our DFT code's without it, plus the changes that VASP finds in r²SCAN, since our DFT code can't add it with our PAW files that hold 4f electrons in the core."], "caution": "Some of these results are doubtful; see the notes after them.", "values": {"formation_energy_eV_per_atom": -3.745, "energy_above_hull_meV_per_atom": 0, "band_gap_eV": 4.02, "gap_is_direct": false, "least_direct_gap_eV": 4.28, "density_g_per_cm3": 8.89, "volume_Å3_per_atom": 13.26, "magnetic_order_without_4f_moments": "none", "formation_energy_with_spin_orbit_eV_per_atom": -3.728, "band_gap_with_spin_orbit_eV": 3.93, "least_direct_gap_with_spin_orbit_eV": 4.18, "dimensions_of_bonding": 3, "is_polar": false, "nearest_neighbours_Å": {"Ta–O": 1.92, "Dy–O": 2.21}, "neighbours": {"Dy1": "8 O (6 at 2.31 to 2.37 and 2 at 3.01 Å) [distorted DyO₈ cube]", "Dy2": "7 O at 2.21 to 2.45 Å", "Ta": "6 O (2 at 1.92, 2 at 1.99 and 2 at 2.03 Å) [TaO₆ octahedron, angles 80 to 98°]", "O1 and O3": "4 Dy at 2.21 to 2.37 Å", "O2": "2 Ta at 1.99 Å (138° apart) and 2 Dy at 2.45 Å", "O4": "1 Ta at 1.92 Å and 3 Dy (1 at 2.26, 1 at 2.41 and 1 at 3.01 Å)", "O5": "1 Ta at 2.03 Å and 3 Dy (1 at 2.26, 1 at 2.34 and 1 at 2.40 Å)"}, "shortest_distances_of_other_pairs_Å": {"Dy–Ta": 3.48, "Dy–Dy": 3.49, "Ta–Ta": 3.71}, "lowest_mixture_of_other_formulas": [{"formula": "DyTaO4", "space_group": "P2/c", "share_of_atoms": 0.545, "formation_energy_eV_per_atom": -3.586, "structure_is_from": "the Materials Project"}, {"formula": "Dy2O3", "space_group": "Ia-3", "share_of_atoms": 0.455, "formation_energy_eV_per_atom": -3.911, "structure_is_from": "the Materials Project"}], "energy_above_that_mixture_meV_per_atom": -11}, "structure": {"cell": {"a": 7.511, "b": 10.474, "c": 7.414}, "sites": [["Dy", "4a", 0.0349, 0, 0], ["Dy", "8c", 0.2322, 0.2681, 0.7589], ["Ta", "4a", 0.5019, 0, 0], ["O", "4b", 0, 0.1292, 0.25], ["O", "4b", 0, 0.5685, 0.25], ["O", "4b", 0, 0.861, 0.25], ["O", "8c", 0.1791, 0.3714, 0.0441], ["O", "8c", 0.2054, 0.3773, 0.4759]], "relaxed_in": "r²SCAN", "before_relaxation": {"source": "a calculated one from the Materials Project", "space_group": "C222_1", "cell": {"a": 7.503, "b": 10.479, "c": 7.423}, "sites": [["Dy", "4a", 0.0338, 0, 0], ["Dy", "8c", 0.2326, 0.2674, 0.7586], ["Ta", "4a", 0.5019, 0, 0], ["O", "4b", 0, 0.1291, 0.25], ["O", "4b", 0, 0.5684, 0.25], ["O", "4b", 0, 0.8609, 0.25], ["O", "8c", 0.1802, 0.3716, 0.0442], ["O", "8c", 0.2055, 0.3772, 0.4755]]}}, "notes_on_the_results": {"notes": ["Through its 8 O, Dy1 shares edges with 10 Dy and 2 Ta. Through its 7 O, Dy2 shares edges with 7 Dy and 2 Ta, and corners with 1 Dy and 2 Ta. Through its 6 O, Ta shares edges with 6 Dy, and corners with 4 Dy and 2 Ta (Ta–O–Ta 138°).", "Another structure of this formula, one built by analogy with a form of Er₃TaO₇, in space group P-1, lies 2 meV per atom below the crystal, which counts as a tie, and has nearly the same volume.", "The relaxed crystal is itself among the listed phases, one from the Materials Project, and the Materials Project or the COD lists a sample in its space group.", "No moments survive from a start with parallel spins.", "The band gap is indirect, from the zone-boundary point k = (0, 1, 0) to Γ. The least direct gap lies at a point near k = (0.17, 0, 0). Here k is in the reciprocal axes of the conventional cell.", "In VASP's r²SCAN, the gap with spin–orbit coupling is 3.93 eV, against 4.02 eV without it."]}, "run_times": {"relaxation_and_ground_state": ["The learned potential PET-OMat, first guess at the structure, which DFT may not use (22 atoms): 11 s on 4 vCPUs (AMD EPYC).", "Our DFT code, r²SCAN single point, 2 runs (22 atoms): 34 s (36 k-points, spin-polarised) and 53 s (128 k-points) on 4 vCPUs (AMD EPYC).", "Our DFT code, r²SCAN relaxation (22 atoms, 36 k-points, 6 steps): 17 s on 16 vCPUs (AMD EPYC).", "Our DFT code, r²SCAN single point with band energies (22 atoms, 36 k-points, bands at 53 k-points): 14 s on 16 vCPUs (AMD EPYC).", "Our DFT code, r²SCAN single point with band energies, 2 runs (22 atoms, 36 k-points): 24 s (bands at 7 k-points) and 25 s (bands at 8 k-points) on 4 vCPUs (AMD EPYC)."]}}